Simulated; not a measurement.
{"formula": "As2Se2S", "space_group": "P-1", "property": "spin–orbit splittings at the band edges", "method": {"name": "r²SCAN with spin–orbit coupling", "program": "dft", "known_error": "In our tests on 11 semiconductors with no atom heavier than tellurium, r²SCAN's split-off energies were typically 5% under the measured ones (in Carrier and Wei, arXiv:cond-mat/0403409), while its gaps are usually too narrow, and its spin splittings have had only one test against measurement (Sakano et al., arXiv:1205.3005)."}, "notes": ["The bands, and so the gap, were made self-consistent with spin–orbit coupling, with no atom moved.", "The crystal has an inversion, which with time reversal keeps every level twofold, so no band's spins are split.", "Coordinates of k are in the reciprocal axes of the conventional cell."], "caution": "The crystal's structure or ground state is in some doubt; see the notes after the results.", "structure": {"cell": {"a": 3.452, "b": 9.331, "c": 9.917, "alpha": 58, "beta": 80.83, "gamma": 79.01}, "sites": [["As", "2i", -0.2167, 0.1758, 0.3091], ["As", "2i", -0.0229, 0.7608, 0.3604], ["Se", "2i", 0.01, 1.0506, 0.1486], ["Se", "2i", 0.2318, 0.3859, 0.1756], ["S", "2i", 0.4417, 0.3398, 0.7259]], "relaxed_in": "r²SCAN+rVV10", "starting_structure": "a calculated one from the Alexandria database"}, "values": {"r²SCAN_gap_without_the_coupling_eV": 0.73, "r²SCAN_gap_with_the_coupling_eV": 0.69, "valence_top_at": "Γ", "conduction_bottom_at": "near k = (0, 0.08, −0.38)", "valence_spin_splitting_meV": 0, "valence_spin_splitting_coefficient_α_eV_Å": 0, "conduction_spin_splitting_meV": 0, "conduction_spin_splitting_coefficient_α_eV_Å": 0}, "measured": ["Measured on As2SSe2 (amorphous): optical gap 1.62 eV (298 K, glass; edge at 15% transmission, 0.178 cm thick (absorption about 8 cm-1), optical transmission).", "Measured on As2SSe2 (amorphous): optical gap 1.62 eV (298 K, photon energy where absorption coefficient is about 8 cm-1, optical transmission)."], "ground_state": {"method": "r²SCAN+rVV10", "program": "dft", "energy_above_hull_meV_per_atom": 97, "magnetic_order": "none"}, "notes_on_the_results": {"notes": ["Without the coupling, the valence edge at Γ has three levels within 250 meV. With it, the second pair of levels there lies 198 meV lower than the first, and the third 288 meV lower. The closest fit to one threefold level has a split-off energy of 81 meV. That doesn't count as a value, since the fit misses one of the levels by 40 meV.", "Without the coupling, the conduction edge isn't a threefold level that lies clear of the other bands, so it gets no split-off energy.", "The remaining notes are on the crystal's structure and ground state.", "The crystal's relaxation moved far from the starting structure.", "Another structure of this formula, one from our own calculations in space group P1, whose strongest bonds, judged by their lengths, form layers, lies 96 meV per atom below the crystal.", "At its size, the gap in r²SCAN+rVV10 is typically 20 to 40% too narrow, by our tests, and can be under half the real one."]}, "run_times": {"this_property": ["r²SCAN single point (10 atoms, 48 k-points): 12 s on 4 vCPUs (AMD EPYC).", "r²SCAN single point (10 atoms, 168 k-points): 11 s on 16 vCPUs (AMD EPYC).", "r²SCAN single point with band energies, 2 runs (10 atoms, 108 k-points): 9 s (bands at 35 k-points) and 17 s (bands at 269 k-points) on 16 vCPUs (AMD EPYC).", "r²SCAN+SOC single point with band energies (10 atoms, 72 k-points, with a search for the band edges over many further k-points): 24 s on 16 vCPUs (AMD EPYC).", "Together these used 17 vCPU-minutes."]}}